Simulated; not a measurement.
{"material": "amorphous Hf₈₁Y₁₂Ti₇ oxide", "family": "amorphous high-κ oxides", "design": {"base": "Hf", "second": "Y", "second_percent": 12, "third": "Ti", "third_percent": 7, "fourth": null, "fourth_percent": 0, "nitrogen": 0}, "nominal_atomic_percent": {"Hf": 27.55, "O": 65.99, "Ti": 2.38, "Y": 4.08}, "method": "One cell of this glass, which learned potentials quenched from the melt and DFT then relaxed. One cell's values scatter about the glass's. Springs kept the hot anions from pairing. So fast a quench leaves more disorder than a real glass has, and the composition may really crystallise or unmix. VASP then calculated the cells in r²SCAN+rVV10 at one k-point, without spin. A cell counts as relaxed if no force is over 0.15 eV/Å. A learned potential proposes how the ions follow a strain or a field, and directions in which it slides are pinned. That can leave one cell's modulus a fifth too high. The moduli are Voigt's averages, an upper bound. Neighbours are counted within 1.32 times the cation's usual distance to its three nearest anions, and their means are over the cations. The mean bond length averages each kind of bond's median. The formation energy is from the elements' crystals and molecules, whose runs had their own cutoff and k-meshes, with no correction. The electrons' responses are plain r²SCAN's. The spectrum is of independent electrons on a finer mesh, with the empty bands raised by HSE06's shift. Tauc's line is fitted where α is 30,000 to 200,000 per cm, and no gap is given where it ends well below the cells' lowest transitions. The index is at 633 nm, from ε∞ in a finite field, with that spectrum's dispersion.", "check_against_measurements": {"summary": "Against measurements on dense films and bulk glasses of oxides and oxynitrides, this method's mean error, and its root-mean-square error in a change, were: density 1% low and 5% (45 cases); Young's modulus 18% low and 21% (29 cases); index 1% high and 3% (34 cases); dielectric constant κ 3% low and 37% (76 cases); Tauc gap 13% low and 23% (31 cases, and 1 with no value). Over amorphous materials of all sorts, they were 1% high and 2% for 50 bond lengths, and 1% high and 13% for 53 coordination numbers. No formation energy or thermal conductivity was compared.", "properties": {"density": {"bar": "met", "least_change_taken_as_resolved": "12%"}, "Young's modulus": {"bar": "missed, with an error in a change of 21% (23% among films), against a bar of 11% and 64% for predicting no change", "least_change_taken_as_resolved": "26%"}, "refractive index": {"bar": "missed, with an error in a change of 4.1% among films, against a bar of 3.5% and 19% for predicting no change", "least_change_taken_as_resolved": "7%"}, "dielectric constant κ": {"bar": "missed, with an error in a change of 37% (45% among films), against a bar of 15% and 90% for predicting no change", "least_change_taken_as_resolved": "57%"}, "Tauc gap": {"bar": "missed, with an error in a change of 23%, against a bar of 9% and 39% for predicting no change", "least_change_taken_as_resolved": "26%"}, "mean bond length": {"bar": "missed, with an error in a change of 2.7% among films, against a bar of 2% and 22% for predicting no change", "least_change_taken_as_resolved": "4%"}, "mean coordination number": {"bar": "missed, with an error in a change of 13% (15% among films), against a bar of 10% and 69% for predicting no change", "least_change_taken_as_resolved": "17%"}}}, "atoms_in_the_cell": {"Hf": 27, "O": 64, "Ti": 2, "Y": 4}, "density_g_per_cm3": 8.624, "youngs_modulus_gpa": 126.834, "mean_coordination": 6.424, "mean_bond_length_angstrom": 2.12, "formation_energy_ev_per_atom": -3.706, "bulk_modulus_gpa": 137.957, "shear_modulus_gpa": 47.088, "failures": [], "structure_from_the_learned_potential": {"cubic_cell_side_angstrom": 10.699, "positions_angstrom": {"Hf": [[0.347, 8.163, 5.669], [5.282, 8.512, 8.088], [7.748, 0.06, 9.956], [7.727, 0.974, 2.667], [4.981, 2.047, 1.183], [5.722, 8.783, 4.465], [2.012, 2.81, 3.808], [2.984, 9.983, 2.949], [2.891, 10.334, 6.5], [5.929, 2.671, 8.004], [7.428, 0.417, 6.087], [10.653, 0.471, 8.317], [3.304, 0.225, 9.783], [7.232, 5.706, 8.992], [1.758, 8.29, 0.041], [7.01, 5.593, 2.147], [1.198, 4.67, 10.199], [4.128, 5.199, 9.114], [0.818, 6.448, 2.751], [9.355, 6.57, 0.456], [8.758, 8.68, 2.751], [9.81, 4.276, 7.613], [6.117, 3.095, 4.718], [2.115, 2.87, 7.182], [3.947, 4.887, 2.06], [3.552, 5.731, 5.143], [0.19, 0.434, 4.782]], "O": [[10.299, 7.574, 3.901], [9.054, 8.189, 6.208], [5.695, 3.984, 1.566], [7.312, 4.634, 3.913], [3.313, 2.94, 2.211], [3.634, 8.928, 10.316], [8.859, 2.507, 2.135], [1.239, 9.975, 9.845], [9.454, 1.155, 9.821], [6.989, 1.521, 0.55], [6.459, 6.964, 7.502], [4.693, 1.717, 9.874], [1.306, 4.634, 8.109], [9.603, 10.482, 3.419], [2.074, 1.082, 8.319], [2.3, 1.416, 5.692], [4.234, 10.422, 8.019], [4.9, 9.143, 2.651], [3.177, 8.335, 7.303], [9.428, 0.468, 6.354], [8.718, 6.045, 7.617], [5.82, 4.25, 9.327], [7.754, 5.119, 0.297], [2.802, 6.18, 3.261], [2.4, 6.704, 9.453], [6.286, 9.383, 9.589], [6.325, 4.137, 6.477], [7.383, 7.528, 3.876], [4.563, 4.343, 4.048], [3.652, 5.818, 7.242], [8.321, 7.39, 9.619], [5.303, 6.788, 9.643], [0.343, 7.56, 7.826], [5.711, 1.669, 6.14], [5.229, 6.456, 1.892], [3.657, 0.399, 1.207], [3.207, 4.638, 0.12], [7.872, 1.999, 4.647], [3.978, 9.938, 4.844], [5.098, 6.975, 5.123], [8.1, 3.646, 8.528], [0.879, 6.3, 0.725], [0.513, 3.08, 0.193], [2.083, 8.444, 1.983], [10.166, 8.224, 1.304], [7.65, 7.425, 1.401], [0.055, 2.435, 7.597], [9.411, 5.611, 2.284], [7.215, 10.178, 4.194], [9.157, 9.657, 8.681], [1.679, 6.667, 5.707], [3.881, 3.319, 7.99], [7.13, 1.003, 8.195], [9.457, 4.687, 5.744], [0.159, 2.371, 4.532], [6.236, 9.398, 6.475], [1.49, 9.434, 4.542], [0.842, 9.967, 6.77], [2.436, 3.949, 5.487], [5.838, 1.683, 3.027], [1.771, 0.875, 3.212], [9.972, 5.146, 9.711], [0.929, 4.445, 3.106], [7.807, 9.991, 1.395]], "Ti": [[9.23, 7.925, 8.007], [2.146, 6.869, 7.622]], "Y": [[5.623, 8.324, 0.759], [7.505, 6.149, 5.689], [9.012, 3.09, 0.049], [9.483, 3.822, 3.758]]}}, "structure_relaxed_by_dft": {"cubic_cell_side_angstrom": 10.662, "positions_angstrom": {"Hf": [[0.33, 8.155, 5.662], [5.242, 8.47, 8.072], [7.741, 0.04, 9.938], [7.716, 0.967, 2.657], [4.979, 2.041, 1.175], [5.707, 8.742, 4.461], [2.025, 2.814, 3.785], [2.991, 9.943, 2.943], [2.893, 10.305, 6.47], [5.901, 2.636, 7.998], [7.401, 0.402, 6.075], [10.618, 0.47, 8.287], [3.294, 0.218, 9.741], [7.199, 5.674, 8.978], [1.725, 8.264, 0.036], [7.0, 5.594, 2.167], [1.193, 4.649, 10.165], [4.104, 5.17, 9.077], [0.823, 6.473, 2.738], [9.323, 6.552, 0.456], [8.717, 8.649, 2.774], [9.768, 4.254, 7.601], [6.084, 3.062, 4.702], [2.092, 2.864, 7.148], [3.939, 4.877, 2.053], [3.518, 5.714, 5.126], [0.213, 0.445, 4.747]], "O": [[10.248, 7.576, 3.891], [8.992, 8.176, 6.169], [5.691, 3.97, 1.589], [7.275, 4.589, 3.912], [3.311, 2.923, 2.174], [3.613, 8.887, 10.255], [8.852, 2.499, 2.139], [1.224, 9.957, 9.813], [9.428, 1.154, 9.781], [6.983, 1.534, 0.547], [6.473, 6.968, 7.483], [4.695, 1.716, 9.818], [1.292, 4.636, 8.071], [9.588, 10.464, 3.384], [2.075, 1.07, 8.266], [2.318, 1.427, 5.65], [4.237, 10.389, 7.987], [4.891, 9.1, 2.644], [3.137, 8.32, 7.278], [9.401, 0.459, 6.329], [8.694, 6.016, 7.606], [5.792, 4.225, 9.311], [7.722, 5.112, 0.306], [2.805, 6.178, 3.25], [2.371, 6.674, 9.421], [6.261, 9.356, 9.547], [6.289, 4.123, 6.46], [7.342, 7.447, 3.845], [4.504, 4.285, 4.05], [3.634, 5.825, 7.215], [8.277, 7.369, 9.596], [5.281, 6.763, 9.593], [0.307, 7.555, 7.8], [5.682, 1.649, 6.131], [5.211, 6.441, 1.882], [3.67, 0.385, 1.188], [3.194, 4.64, 0.132], [7.839, 1.961, 4.632], [3.99, 9.923, 4.821], [5.084, 6.939, 5.119], [8.06, 3.617, 8.506], [0.874, 6.277, 0.722], [0.524, 3.041, 0.169], [2.085, 8.399, 1.977], [10.158, 8.199, 1.314], [7.634, 7.421, 1.397], [0.056, 2.424, 7.555], [9.367, 5.607, 2.287], [7.242, 10.083, 4.152], [9.122, 9.621, 8.656], [1.649, 6.654, 5.683], [3.851, 3.324, 7.965], [7.119, 0.982, 8.161], [9.425, 4.681, 5.731], [0.175, 2.379, 4.52], [6.208, 9.364, 6.445], [1.515, 9.394, 4.527], [0.841, 9.945, 6.73], [2.392, 3.965, 5.479], [5.811, 1.645, 3.023], [1.777, 0.876, 3.194], [9.928, 5.116, 9.686], [0.944, 4.45, 3.075], [7.796, 9.961, 1.366]], "Ti": [[9.141, 7.897, 7.967], [2.114, 6.84, 7.601]], "Y": [[5.611, 8.301, 0.755], [7.462, 6.093, 5.677], [8.971, 3.069, 0.06], [9.465, 3.821, 3.749]]}}, "run_times": ["melt and quench on the learned potential PET-MAD-S 1.6 (with VASP's single points, to correct its pressure), 6 runs (97 to 100 atoms): 8,272 to 15,215 s each on 4 vCPUs (AMD EPYC).", "r²SCAN+rVV10 relaxation in VASP, 6 runs (97 to 100 atoms): 273 to 1,147 s each on 16 vCPUs (AMD EPYC, Intel Xeon).", "r²SCAN response to a field in VASP, 4 runs (100 atoms): 1,525 to 2,712 s each on 16 vCPUs (AMD EPYC).", "r²SCAN+rVV10 force constants in VASP, 4 runs (100 atoms): 681 to 1,197 s each on 16 vCPUs (AMD EPYC, Intel Xeon).", "r²SCAN+rVV10 elastic constants in VASP, 6 runs (97 to 100 atoms): 965 to 4,172 s each on 16 vCPUs (AMD EPYC, Intel Xeon).", "HSE06 levels in VASP, 4 runs (100 atoms): 257 to 417 s each on 16 vCPUs (AMD EPYC).", "r²SCAN optical spectrum in VASP, 4 runs (100 atoms): 504 to 1,034 s each on 16 vCPUs (AMD EPYC, Intel Xeon)."]}